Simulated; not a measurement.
{"formula": "Li7PaO6", "space_group": "P1", "property": "electric field gradients and quadrupole couplings", "method": {"name": "r²SCAN", "program": "dft", "known_error": "In our tests on 74 crystals, 83 quadrupole couplings of various elements lay typically 10% from the measured ones, and within 25% four times in five, though small ones can be far off."}, "notes": ["The gradients are for atoms at rest. Vzz is the tensor's principal value of largest size. A coupling is the size of eQVzz/h, for the isotope's tabulated quadrupole moment Q (Stone, IAEA, INDC(NDS)-0833, 2021). A site's number counts its element's sites in the structure's order. The gradients are calculated with harder PAW data than usual, which can change the gradients at elements other than Pa by about a tenth.", "Spin–orbit coupling is left out, which can move the gradients at and beside Pa. In our tests it moved some heavy elements' by next to nothing, and Bi's in Bi₂Se₃ by over half.", "The remaining notes are on the crystal's structure and ground state.", "Few compounds of Pa have been made, so a missing competing phase is likelier than usual.", "Where empty 5f levels set the gap, that in r²SCAN can be far narrower than a hybrid functional's, and we haven't tested it against measurement.", "With spin–orbit coupling a gap in r²SCAN is usually too narrow, so it needn't be nearer the real one than the gap without."], "caution": "Some of these results are doubtful; see the notes after them.", "structure": {"cell": {"a": 5.546, "b": 5.543, "c": 6.101, "alpha": 63.18, "beta": 64.95, "gamma": 61.46}, "sites": [["Li", "1a", 0, 0, 0], ["Li", "1a", 0.0185, 0.7404, 0.7814], ["Li", "1a", 0.1332, 0.467, 0.4865], ["Li", "1a", 0.3119, 0.3433, 0.0218], ["Li", "1a", 0.433, 0.0745, 0.7675], ["Li", "1a", 0.6393, 0.5787, 0.0085], ["Li", "1a", 0.8948, 0.1554, 0.3656], ["Pa", "1a", 0.5312, 0.8156, 0.4059], ["O", "1a", 0.1505, 0.0613, 0.6371], ["O", "1a", 0.2922, 0.9427, 0.1355], ["O", "1a", 0.3782, 0.4638, 0.6552], ["O", "1a", 0.6222, 0.2108, 0.1731], ["O", "1a", 0.761, 0.7716, 0.6452], ["O", "1a", 0.921, 0.5901, 0.1557]], "relaxed_in": "r²SCAN", "starting_structure": "a guess, made by putting other elements into another crystal's structure, and relaxing or resizing it with learned potentials"}, "values": {"sites": {"Li1": {"Vzz_1e21_V_per_m2": 0.179, "asymmetry": 0.12, "isotope": "7Li", "quadrupole_coupling_size_MHz": 0.173, "highest_NQR_line_MHz": 0.087}, "Li2": {"Vzz_1e21_V_per_m2": -0.071, "asymmetry": 0.61, "isotope": "7Li", "quadrupole_coupling_size_MHz": 0.069, "highest_NQR_line_MHz": 0.036}, "Li3": {"Vzz_1e21_V_per_m2": 0.124, "asymmetry": 0.99, "isotope": "7Li", "quadrupole_coupling_size_MHz": 0.12, "highest_NQR_line_MHz": 0.069}, "Li4": {"Vzz_1e21_V_per_m2": 0.124, "asymmetry": 0.53, "isotope": "7Li", "quadrupole_coupling_size_MHz": 0.12, "highest_NQR_line_MHz": 0.063}, "Li5": {"Vzz_1e21_V_per_m2": 0.137, "asymmetry": 0.99, "isotope": "7Li", "quadrupole_coupling_size_MHz": 0.132, "highest_NQR_line_MHz": 0.076}, "Li6": {"Vzz_1e21_V_per_m2": -0.21, "asymmetry": 0.56, "isotope": "7Li", "quadrupole_coupling_size_MHz": 0.207, "highest_NQR_line_MHz": 0.109}, "Li7": {"Vzz_1e21_V_per_m2": 0.084, "asymmetry": 0.5, "isotope": "7Li", "quadrupole_coupling_size_MHz": 0.082, "highest_NQR_line_MHz": 0.043}, "Pa": {"Vzz_1e21_V_per_m2": 25.9, "asymmetry": 0.63, "Vzz_axis": "at 62° to its shortest bond (to O)"}, "O1": {"Vzz_1e21_V_per_m2": 1.5, "asymmetry": 0.45, "isotope": "17O", "quadrupole_coupling_size_MHz": 0.929, "highest_NQR_line_MHz": 0.269}, "O2": {"Vzz_1e21_V_per_m2": 1.49, "asymmetry": 0.87, "isotope": "17O", "quadrupole_coupling_size_MHz": 0.922, "highest_NQR_line_MHz": 0.249}, "O3": {"Vzz_1e21_V_per_m2": -1.33, "asymmetry": 0.23, "isotope": "17O", "quadrupole_coupling_size_MHz": 0.826, "highest_NQR_line_MHz": 0.245}, "O4": {"Vzz_1e21_V_per_m2": 1.24, "asymmetry": 0.85, "isotope": "17O", "quadrupole_coupling_size_MHz": 0.766, "highest_NQR_line_MHz": 0.208}, "O5": {"Vzz_1e21_V_per_m2": -1.61, "asymmetry": 0.24, "isotope": "17O", "quadrupole_coupling_size_MHz": 0.995, "highest_NQR_line_MHz": 0.295}, "O6": {"Vzz_1e21_V_per_m2": -1.85, "asymmetry": 0.28, "isotope": "17O", "quadrupole_coupling_size_MHz": 1.14, "highest_NQR_line_MHz": 0.338}}}, "ground_state": {"method": "r²SCAN", "program": "dft", "energy_above_hull_meV_per_atom": 0, "magnetic_order": "none"}, "notes_on_the_results": {"notes": ["Where the asymmetry is near 1, Vzz's sign and axis say little."]}, "run_times": {"this_property": ["r²SCAN single point with electric field gradients (14 atoms, 294 k-points, 800 eV cutoff): 17 s on 16 vCPUs (AMD EPYC)."]}}